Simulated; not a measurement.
{"material": "amorphous Zr₆₇Si₃₃ oxynitride with 22% N", "nominal_atomic_percent": {"N": 14.15, "O": 50.16, "Si": 11.78, "Zr": 23.91}, "how_its_cells_were_made": "The learned potential PET-MAD-S 1.6 cooled 6 melts of about 99 atoms (starting temperature 3700 to 4300 K) at 82 to 95 K/ps, with its pressure corrected to DFT's, to 45% of their starting temperature, and then to 300 K in a few ps. VASP, in r²SCAN+rVV10 without spin, then relaxed each glass's atoms and volume at 0 K. Springs kept the hot anions from pairing. So fast a quench leaves more disorder than a real glass has, and the composition may really crystallise or unmix.", "cells": 6, "density": {"method": "The volume that VASP's r²SCAN+rVV10 gave after the learned potential's quench.", "known_error": "It was 4% from the measured density (root mean square) in 45 oxide glasses and dense films.", "g_per_cm3": 4.6}, "thermal_conductivity": {"method": "Calculated by the harmonic theory of Allen and Feldman, in r²SCAN+rVV10 without spin, by our plane-wave PAW DFT code. That relaxed each cell's atoms again at its volume, to 0.003 eV/Å, and found its force constants by perturbation theory, at 500 eV and Γ. They were interpolated to 4×4×4 wavevectors, with the long-ranged forces of the Born charges. A mode's diffusivity sums its couplings to the others by the heat flux, and we gave that sum's delta function a Gaussian's standard deviation of 1.2 to 1.3 meV, which is four spacings of the lower half of the modes. The modes have Bose–Einstein statistics, and the structure is frozen at every temperature. Anharmonicity, the long free paths of sound waves, any electrons' heat and a film's interfaces are left out.", "known_error": "It usually reads low, and it failed its check on films. For about 55 bulk oxide glasses at room temperature, it gave a median 0.8 of the measured value, and 0.65 to 1.1 for eight in ten. About a quarter of those were measured as diffusivities, which we multiplied by our own heat capacities. For 19 oxide and nitride films the median was 0.8 too, but that range was 0.5 to 1.6, and it predicted the changes between one laboratory's films no better than assuming none. In–Zn and In–Ga–Zn oxides read 0.45 to 0.75, and no oxide of Hf or Zr could be checked. Other temperatures are nearly unchecked, and the cold values can be much lower still, as Si₃N₄'s was at 100 K.", "numerical_tests": "In tests on three to fourteen oxide cells each, other k-points, a higher cutoff or HSE06 moved the value at 300 K by under 2%. Twice the atoms moved Al₂O₃'s by 2%, and SiO₂'s by −1 ± 8%. VASP's force constants, with our own sum, agreed within 3% in two cells.", "cautions": ["Some of these results are doubtful; see the notes after them."], "at_300_k_w_per_m_k": 0.901, "its_standard_error_over_the_cells": 0.02, "by_cell_at_300_k_w_per_m_k": {"1": 0.844, "2": 0.895, "3": 0.984, "4": 0.853, "5": 0.934, "6": 0.898}, "thermal_diffusivity_at_300_k_mm2_per_s": 0.396, "by_temperature_w_per_m_k": {"100 K": 0.436, "150 K": 0.615, "200 K": 0.743, "250 K": 0.835, "300 K": 0.901, "400 K": 0.987, "500 K": 1.04, "600 K": 1.07}, "notes_on_the_results": {"cautions": ["In cell 6, some interpolated modes away from Γ are imaginary, and are left out."]}}, "minimum_thermal_conductivity": {"method": "Cahill and Pohl's formula, for comparison, with the speeds of sound from Voigt's averages of VASP's r²SCAN+rVV10 elastic constants. For those a learned potential proposed how the ions follow a strain.", "known_error": "For about 75 oxides and nitrides, the value at 300 K was a median 1.0 times the measured one, and 0.7 to 1.6 for eight in ten. Such cells' Young's moduli average about a fifth under the measured ones, so the speeds are probably a tenth low.", "longitudinal_and_transverse_speeds_km_per_s": [6.06, 3.22], "at_300_k_w_per_m_k": 1.1, "at_high_temperature_w_per_m_k": 1.3}, "thermodynamics": {"method": "Our harmonic sums over the same r²SCAN+rVV10 modes of our DFT code, at constant volume.", "known_error": "They weren't checked against measurements. They leave out anharmonicity, expansion, the glass transition and the configurational entropy.", "heat_capacity_j_per_g_k": {"100 K": 0.184, "150 K": 0.291, "200 K": 0.377, "250 K": 0.443, "300 K": 0.495, "400 K": 0.565, "500 K": 0.607, "600 K": 0.634}, "vibrational_entropy_at_300_k_j_per_k_and_mole_of_atoms": 16.9, "zero_point_energy_mev_per_atom": 80.8}, "vibrations": {"method": "Our sums over the same harmonic r²SCAN+rVV10 modes and Allen–Feldman diffusivities of our DFT code, with the cells pooled. A participation ratio is 1 where all atoms share a mode's energy equally.", "known_error": "They weren't checked against measurements. In four cells of various glasses, VASP's wavenumbers agreed within about 5 cm⁻¹ (root mean square). So small a cell describes the lowest band poorly, and overstates a localised mode's participation ratio.", "columns": ["per cent of the modes", "their mean diffusivity in mm²/s", "per cent of the conductivity at 300 K", "their mean participation ratio at Γ", "per cent of the infrared intensity at Γ, by the Born charges of every cell"], "by_wavenumber_per_cm": {"0 to 100": [5.7, 0.792, 16.2, 0.27, 0.7], "100 to 200": [16.0, 0.511, 28.3, 0.34, 3.5], "200 to 300": [16.2, 0.388, 20.3, 0.41, 9.7], "300 to 400": [14.2, 0.312, 12.8, 0.42, 16.5], "400 to 500": [13.0, 0.293, 9.6, 0.37, 18.1], "500 to 600": [10.8, 0.299, 6.8, 0.33, 12.9], "600 to 700": [6.5, 0.276, 3.1, 0.27, 7.5], "700 to 800": [5.0, 0.189, 1.3, 0.16, 7.1], "800 to 900": [4.4, 0.148, 0.7, 0.12, 8.3], "900 to 1000": [4.9, 0.173, 0.7, 0.11, 8.8], "1000 to 1100": [2.5, 0.145, 0.2, 0.07, 5.2], "1100 to 1200": [0.8, 0.08, 0.0, 0.02, 1.5]}}, "dielectric_response": {"method": "Perturbation theory in r²SCAN+rVV10 by our DFT code, on a shifted 2×2×2 mesh, with the ions' part from the harmonic modes at Γ. One soft mode can dominate that part in a cell, so these are medians over every cell.", "known_error": "These weren't themselves checked against measurements. In 356 oxide cells both constants were a median 2% above those of a method in VASP, whose static constant erred by about 25% against measured oxides. That one was 1.6 to 1.8 times too high for five of nine films with much La or Zr, and only 0.4 to 0.6 of the four highest measured constants, those of Nb₂O₅, SrTa₂O₆, LaLuO₃ and a bismuth borate.", "electronic_dielectric_constant": 4.43, "static_dielectric_constant": 16.8, "mean_born_charges_e": {"N": -2.82, "O": -2.39, "Si": 3.56, "Zr": 4.91}}, "run_times": ["r²SCAN+rVV10 relaxation, perturbation theory with a field and Allen–Feldman sums in our DFT code, 6 runs (98 to 101 atoms): 441 to 535 s each on 16 vCPUs (AMD EPYC)."]}